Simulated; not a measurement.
{"formula": "Zr2Ni3AgAl2", "space_group": "P3m1", "property": "optical response and colour of a metal", "method": {"name": "r²SCAN", "program": "dft", "known_error": "In our tests on 21 metals, its reflectance near 633 nm missed the measured one by 4 percentage points in the median, but by 19 to 28 in copper, TiN and AuAl₂, and in an earlier test by 38 in VN."}, "notes": ["The spectrum is that of independent particles, without local fields or spin–orbit coupling. The free electrons' damping isn't calculated, but taken as 0.1 eV. The transitions between bands are smeared by 0.1 eV, and their lifetimes, which would smooth peaks and dips, are left out.", "A reflectance is a flat surface's at normal incidence, and the colour is that of its mirror reflection in daylight. They and ε are means over polarisations. The film is free-standing and has that mean ε, and the sunlight is AM1.5G. The sphere is far smaller than the wavelength, and a value for a range is a mean over photon energy. The dip is the lowest clear local minimum from 390 to 750 nm, and its place is only rough.", "The lowest plasmon is taken as the first energy at which ε₁ rises through zero with an ε₂ under 2, or under 5 if that zero is sharp. The strongest peak of energy loss can lie far higher. Over 8 eV ε₁ often grazes zero, so the plasmon can be many eV wide, and another zero could have counted. Its energy hasn't been tested against measurement."], "structure": {"cell": {"a": 4.163, "c": 8.25}, "sites": [["Zr", "1a", 0, 0, 0], ["Zr", "1b", "1/3", "2/3", 0.4668], ["Ni", "1a", 0, 0, 0.3116], ["Ni", "1a", 0, 0, 0.6418], ["Ni", "1b", "1/3", "2/3", 0.1481], ["Ag", "1b", "1/3", "2/3", 0.8159], ["Al", "1c", "2/3", "1/3", 0.2345], ["Al", "1c", "2/3", "1/3", 0.689]], "relaxed_in": "r²SCAN", "starting_structure": "a calculated one from the Open Quantum Materials Database"}, "values": {"unscreened_plasma_energy_of_free_electrons_eV": 3.26, "least_unscreened_plasma_energy_over_polarisations_eV": 1.64, "polarisation_of_plasmon_and_onset": "across c", "lowest_plasmon_eV": 14.83, "interband_onset_eV": null, "reflectance_percent": {"450 nm": 48, "550 nm": 49, "633 nm": 45, "650 nm": 44}, "permittivity_at_633_nm": {"ε1": 12, "ε2": 16}, "dip_in_reflectance": {"wavelength_nm": 700, "reflectance_percent": 40}, "interband_ε2": {"0.5 eV": 42, "0.75 eV": 37, "1 eV": 26, "1.25 eV": 17, "1.5 eV": 14, "2 eV": 17, "3 eV": 17, "5 eV": 8.9}, "colour_CIELAB": {"L*": 75, "a*": -4, "b*": 0, "C*": 4}, "sunlight_absorbed_by_an_opaque_piece_percent": 49, "daylight_through_a_10_nm_film_percent": 22, "width_of_hyperbolic_range_eV": 0.0, "absorption_of_a_small_sphere_in_water_um2_per_um3": {"400 to 700 nm": 11, "700 to 1350 nm": 7.0}, "mean_interband_ε2_from_800_to_2500_nm": 26}, "ground_state": {"method": "r²SCAN", "program": "dft", "energy_above_hull_meV_per_atom": 72, "magnetic_order": "none"}, "notes_on_the_results": {"notes": ["The free electrons' plasma energy is 3.26 eV (3.8 across c and 1.6 along c). The plasmon is given for light polarised across c, where the crystal conducts best. That polarisation's ε₁ first rises through zero at 1.41 eV, but with an ε₂ of 11 that is too damped to count as a plasmon. The lowest zero that is sharp, or has little loss, is the plasmon at 14.83 eV.", "Up to 8 eV, the mean ε₂ of the transitions between bands has a local peak of 23 at 2.4 eV. For light polarised across c, the ε₂ of the transitions between bands is already over 1 at 0.3 eV, the lowest energy that is looked at, so no onset is given. A clear window, in which it stays under 1 just above the plasmon, is looked for only where the plasmon lies under 5 eV.", "Between 0.5 and 5 eV, a small sphere of it in water absorbs with its most prominent peak at 1.40 eV, where its cross-section for each volume is 9.9 μm² per μm³ and ε is −0.57 + 11i for the polarisation that absorbs most. By 5 eV that cross-section has risen further, to 57. The sphere's plasmon needs ε₁ near −3.5 and a small ε₂.", "From 0.3 eV, the lowest energy that is looked at, to 1.41 eV, ε₁ is negative for one polarisation and positive for another, and that is the widest of several such stretches. But to count as hyperbolic it has to be larger in size than ε₂ in both, and no such range is 0.05 eV wide. Within that stretch it comes nearest at 0.31 eV, where ε is −106 + 108i across c and 32 + 54i along c."]}, "run_times": {"this_property": ["r²SCAN single point with independent-particle optics (8 atoms, 576 k-points, 115 bands, k·p interpolation between the k-points): 85 s on 4 vCPUs (Intel Xeon)."]}}